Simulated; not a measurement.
{"formula": "CuMn2O4", "space_group": "Imma", "property": "effective masses", "method": {"name": "r²SCAN+U without spin–orbit coupling or phonons, as the bare bands' conductivity masses, averaged over each edge's carriers at 300 K", "program": "The DFT code and BoltzTraP2 26.3.1", "known_error": "We have no test on magnets, whose masses depend strongly on the functional and the U."}, "notes": ["A carrier's mass is the harmonic mean over directions.", "The distance to the next band is the least at one k-point, among the states within 0.1 eV of the edge.", "A density-of-states mass is that of one band with both spins which would hold as many carriers.", "The moments are held in their order, which a real crystal may have lost at 300 K. Another order, even of nearly the same energy, can halve or double a heavy mass.", "These masses can depend strongly on the U, and with the same U two codes differed by a quarter in one of our tests. Real carriers in such a crystal may hop as small polarons, which are left out.", "Coordinates of k are in the reciprocal axes of the conventional cell.", "The remaining notes are on the crystal's structure and ground state.", "r²SCAN binds monovalent Cu in oxides too weakly against divalent Cu and the metal, by about 0.1 eV for each Cu atom in our test against measurement. So it makes Cu₂O unstable against CuO and Cu, though the real one is stable.", "r²SCAN+U can choose the wrong magnetic order, or give one to a crystal that really has none."], "caution": "Some of these results are doubtful; see the notes after them.", "structure": {"cell": {"a": 5.7, "b": 5.774, "c": 9.13}, "sites": [["Cu", "4c", 0.25, 0.25, 0.25], ["Mn", "4a", 0, 0, 0], ["Mn", "4e", 0, 0.25, 0.649], ["O", "8h", 0, 0.0232, 0.2117], ["O", "8i", 0.2231, 0.25, 0.9901]], "relaxed_in": "r²SCAN+U (U = 1.7 eV on Mn)", "starting_structure": "a calculated one from the Materials Project"}, "values": {"electron_mass_mₑ": 0.49, "electron_masses_by_direction_mₑ": {"along c": 0.39, "along a": 0.43, "along b": 0.8}, "electron_density_of_states_mass_mₑ": 0.31, "effective_density_of_conduction_states_at_300_K_per_cm3": 4.2e+18, "conduction_bottom_at": "zone-boundary point k = (0, 0, 1)", "distance_to_the_next_conduction_band_of_its_spin_eV": 0.46, "distance_to_the_conduction_bottom_of_the_other_spin_eV": 1.3, "hole_mass_mₑ": 2.4, "hole_masses_by_direction_mₑ": {"along c": 1.2, "along a": 4.4, "along b": 5.5}, "hole_density_of_states_mass_mₑ": 2.1, "effective_density_of_valence_states_at_300_K_per_cm3": 7.8e+19, "valence_top_at": "Γ", "distance_to_the_next_valence_band_of_its_spin_eV": 0.09, "distance_to_the_valence_top_of_the_other_spin_eV": 0.38}, "ground_state": {"method": "r²SCAN+U", "program": "dft", "energy_above_hull_meV_per_atom": 37, "magnetic_order": "ferrimagnetic"}, "notes_on_the_results": {"notes": ["The gap of these bands, 0.21 eV, is well under HSE06's, 1.53, but HSE06 can overstate the gaps of such compounds, so either may be the nearer.", "The real crystal may be a metal, without these band edges.", "The remaining notes are on the crystal's structure and ground state.", "Another structure of this formula, one from the Materials Project in space group Imma too but with its atoms arranged differently, lies 8 meV per atom below the crystal.", "The crystal has moments on Cu, which has no U, and in our tests on such compounds so narrow a gap in r²SCAN+U was typically a seventh of HSE06's."]}, "run_times": {"this_property": ["r²SCAN+U single point with band energies, 7 runs (14 atoms, 245 k-points, spin-polarised): from 12 s (bands at 1 k-point) to 47 s (bands at 320 k-points) on 16 vCPUs, summing to 3.0 min.", "BoltzTraP2, band interpolation and Boltzmann transport (14 atoms, 5 bands, 596 irreducible k-points): 27 s on 4 vCPUs (AMD EPYC).", "Together these used 49 vCPU-minutes."]}}